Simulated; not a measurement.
{"material": "amorphous Be₁O₀.₆₁N₀.₂₆ on monolayer WSe₂", "family": "amorphous insulators on monolayer channels", "design": {"channel": "WSe2", "host": "Be", "guest": null, "share": 0.1, "nitrogen": 0.3}, "what": "one periodic stack of amorphous Be₁O₀.₆₁N₀.₂₆ and monolayer WSe₂, with two interfaces", "formula": "Be103W12H8N28O65Se24", "method": "A stack is periodic, with one perfect trigonal prismatic sheet of 12 formula units between the two faces of a film of the insulator. The film was melted and quenched alone by the learned potential PET-MAD, with every mass set to 25 u, and four hydrogens on each face, which extra anions balance (two H₂O in an oxide). Restraints kept it within 21 Å, the anions apart, and each hydrogen on an anion near its face. That potential, with D3's dispersion, laid the sheet on the film and set the stack's height. Then r²SCAN+rVV10 relaxed its atoms for up to about eight steps at Γ, and r²SCAN at one other k-point lined up the sheet and the film's middle by the potentials at their atoms. The insulator's edges are medians over 6 cells of the glass alone, which PET-MAD quenched and r²SCAN relaxed. They are from PBE0 with 1/ε∞ of exact exchange, in one snapshot of PET-MAD's zero-point and 300 K vibrations. The sheet is cut from the 2H crystal, as r²SCAN+rVV10 relaxes that. Its edges are the free sheet's in HSE06, each moved as spin–orbit coupling moves r²SCAN's. The code is our DFT code, but for the crystal, the spin–orbit shifts and the glass's ε∞, which are VASP's.", "check_against_measurements": {"summary": "This method failed its check, against 20 barriers for holes by photoemission on MoS₂ and WS₂ of one or more layers. A change of insulator was 1.31 eV off (root mean square), where 0.5 was allowed and predicting no change gives 1.28. The values were 1.0 eV off, and the worst, one each of TiO₂ and ZnO, 2.5 eV. Three changes of channel on silica were 0.95 eV off, against 0.57. Six conduction edges by internal photoemission were from 0.4 eV too low to 1.4 eV too high. These figures are from before hydrogen was tethered to the anions in the melt. The channel's gap, which the barrier for electrons subtracts, is unchecked, as are the density, the permittivity and the bonds.", "properties": {}}, "caveats": ["The barriers rest on the dipoles of the film's faces, which the potential and the assumed amount of hydrogen set, and the standard errors leave that out. The potential feels no long-range field, and nothing keeps a film unpolarised. So a stack's barriers are for the film's middle, between faces whose own can differ by 2 eV. An insulator that is grown on a sheet may meet it quite differently, and its screening of the sheet's gap isn't included.", "A stack has a gap if r²SCAN gives it over 0.3 eV at its one k-point. The others are averaged in, and the mean is unsound if they are the majority.", "By our own rule, a cell is partly crystallised if its cations' strongest Bragg peak is over half a perfect crystal's. Glassy ones have 0.15 to 0.4 of it, and some lie between.", "The hybrid's gaps of these glasses can miss those of real films by about 2 eV either way. Silica's is 9.9 eV against a measured 8.9 (Afanas'ev and Stesmans, 2000).", "The quick quench leaves defects in some films, such as molecules of water, or silicon with under four anions."], "this_stack": {"electron_barrier_ev": 3.432, "hole_barrier_ev": 1.391, "r2scan_gap_at_one_k_point_ev": 1.546}, "mean_of_all_stacks": {"electron_barrier_ev": 3.007, "hole_barrier_ev": 1.815, "percent_with_a_gap": 100.0}, "partly_crystallised": false, "strongest_bragg_peak_of_the_cations": 0.21, "closest_pair_across_without_hydrogen": {"atoms": "Se–O", "angstrom": 3.17}, "hydrogens_on_no_anion": 0, "oxygens_with_two_or_more_hydrogens": 0, "quench_ps": 15.9, "structure_from_learned_potential": {"lattice_angstrom": [[11.424, 0.0, 0.0], [-5.712, 9.894, 0.0], [0.0, 0.0, 25.084]], "sites_fractional": [["W", 0.1749, 0.6476, 0.0576], ["Se", 0.842, 0.3137, 0.9901], ["Se", 0.8451, 0.3157, 0.1208], ["W", 0.3417, 0.9817, 0.058], ["Se", 0.0102, 0.6497, 0.9903], ["Se", 0.0083, 0.6475, 0.1236], ["W", 0.1747, 0.1478, 0.0572], ["Se", 0.8412, 0.8144, 0.992], ["Se", 0.8431, 0.8153, 0.125], ["W", 0.3411, 0.4805, 0.0581], ["Se", 0.0075, 0.1459, 0.9905], ["Se", 0.0096, 0.1497, 0.1239], ["W", 0.509, 0.8142, 0.0597], ["Se", 0.1774, 0.4829, 0.9906], ["Se", 0.1742, 0.4809, 0.124], ["W", 0.5086, 0.3146, 0.0571], ["Se", 0.1752, 0.9808, 0.9913], ["Se", 0.1748, 0.9818, 0.1239], ["W", 0.6766, 0.6485, 0.0586], ["Se", 0.3419, 0.315, 0.9912], ["Se", 0.3413, 0.3134, 0.1235], ["W", 0.8424, 0.9813, 0.0585], ["Se", 0.5094, 0.6471, 0.9934], ["Se", 0.5083, 0.646, 0.1252], ["W", 0.6757, 0.1471, 0.0573], ["Se", 0.3435, 0.815, 0.9928], ["Se", 0.3404, 0.8144, 0.1246], ["W", 0.8438, 0.4827, 0.0561], ["Se", 0.5091, 0.1473, 0.9915], ["Se", 0.5097, 0.149, 0.1236], ["W", 0.0084, 0.8146, 0.0577], ["Se", 0.6752, 0.4824, 0.9909], ["Se", 0.6774, 0.4803, 0.1227], ["W", 0.0109, 0.315, 0.0562], ["Se", 0.6743, 0.9783, 0.9929], ["Se", 0.6763, 0.9828, 0.1253], ["O", 0.2496, 0.7239, 0.573], ["O", 0.8313, 0.7716, 0.8069], ["Be", 0.213, 0.2695, 0.5156], ["N", 0.7511, 0.4098, 0.5043], ["Be", 0.7091, 0.5239, 0.5178], ["O", 0.3331, 0.2673, 0.3066], ["N", 0.597, 0.0289, 0.3321], ["Be", 0.4343, 0.4468, 0.8046], ["N", 0.5215, 0.4799, 0.6595], ["O", 0.155, 0.8284, 0.6446], ["O", 0.9036, 0.7671, 0.6171], ["N", 0.8196, 0.0722, 0.3988], ["Be", 0.9191, 0.1953, 0.7356], ["O", 0.9927, 0.4297, 0.2955], ["Be", 0.6403, 0.2863, 0.6477], ["Be", 0.9654, 0.8234, 0.5622], ["O", 0.7165, 0.6575, 0.2538], ["N", 0.4983, 0.8893, 0.6103], ["O", 0.8362, 0.5253, 0.3036], ["O", 0.9074, 0.0204, 0.8316], ["Be", 0.8242, 0.5225, 0.4521], ["Be", 0.2424, 0.2879, 0.6119], ["Be", 0.7907, 0.8034, 0.2795], ["Be", 0.2674, 0.6823, 0.5129], ["Be", 0.8733, 0.5573, 0.8232], ["N", 0.6439, 0.7654, 0.3957], ["Be", 0.5031, 0.6141, 0.6551], ["Be", 0.4139, 0.7657, 0.7249], ["Be", 0.6315, 0.8716, 0.5939], ["O", 0.7417, 0.0779, 0.8775], ["Be", 0.366, 0.9467, 0.8646], ["Be", 0.8399, 0.7703, 0.7399], ["N", 0.8624, 0.4475, 0.7785], ["O", 0.3742, 0.5961, 0.6172], ["Be", 0.7492, 0.3072, 0.4482], ["O", 0.7234, 0.8851, 0.2931], ["O", 0.1352, 0.5664, 0.8055], ["Be", 0.19, 0.7795, 0.6982], ["Be", 0.0666, 0.6986, 0.5046], ["Be", 0.0297, 0.0657, 0.7947], ["O", 0.9597, 0.6751, 0.4581], ["Be", 0.725, 0.3744, 0.289], ["Be", 0.3485, 0.5122, 0.458], ["O", 0.7713, 0.42, 0.4047], ["N", 0.3663, 0.5292, 0.3926], ["O", 0.0876, 0.9664, 0.8032], ["N", 0.8831, 0.1583, 0.2934], ["O", 0.2519, 0.3381, 0.4573], ["O", 0.0087, 0.6992, 0.832], ["Be", 0.216, 0.8473, 0.588], ["Be", 0.3845, 0.9796, 0.746], ["Be", 0.5794, 0.4597, 0.6028], ["N", 0.6706, 0.5878, 0.5646], ["Be", 0.4905, 0.002, 0.571], ["N", 0.3498, 0.0793, 0.8656], ["O", 0.7715, 0.6194, 0.7241], ["Be", 0.0697, 0.2133, 0.6824], ["Be", 0.2124, 0.3822, 0.4016], ["O", 0.2061, 0.7366, 0.4672], ["O", 0.2351, 0.8909, 0.7433], ["O", 0.3262, 0.2214, 0.618], ["O", 0.0366, 0.5568, 0.3864], ["N", 0.067, 0.3281, 0.3782], ["Be", 0.6503, 0.3989, 0.3715], ["Be", 0.8971, 0.4046, 0.5235], ["Be", 0.003, 0.4096, 0.4112], ["O", 0.6511, 0.875, 0.8042], ["Be", 0.1238, 0.308, 0.8014], ["Be", 0.7195, 0.9862, 0.7587], ["O", 0.9113, 0.0911, 0.499], ["Be", 0.5345, 0.7117, 0.7805], ["Be", 0.2139, 0.0062, 0.535], ["N", 0.3701, 0.6197, 0.5038], ["Be", 0.1103, 0.5807, 0.5815], ["Be", 0.7692, 0.1888, 0.6892], ["O", 0.469, 0.5265, 0.3011], ["Be", 0.8876, 0.2939, 0.273], ["O", 0.35, 0.8543, 0.3826], ["Be", 0.8308, 0.646, 0.2841], ["Be", 0.478, 0.4988, 0.3628], ["O", 0.5984, 0.4992, 0.3847], ["Be", 0.48, 0.1901, 0.8259], ["O", 0.2377, 0.4594, 0.2934], ["Be", 0.2691, 0.9162, 0.361], ["Be", 0.398, 0.7785, 0.8441], ["Be", 0.9404, 0.9659, 0.6946], ["Be", 0.3631, 0.7391, 0.6203], ["O", 0.9965, 0.8658, 0.7121], ["Be", 0.6534, 0.506, 0.6906], ["O", 0.5066, 0.7782, 0.8846], ["Be", 0.6506, 0.2798, 0.5431], ["O", 0.5222, 0.3988, 0.2355], ["Be", 0.48, 0.3036, 0.288], ["O", 0.4739, 0.1294, 0.763], ["O", 0.8717, 0.2995, 0.5723], ["Be", 0.3617, 0.5815, 0.3231], ["Be", 0.0994, 0.4039, 0.3212], ["Be", 0.6172, 0.9258, 0.859], ["Be", 0.771, 0.289, 0.7911], ["O", 0.1092, 0.8431, 0.5427], ["O", 0.3903, 0.7075, 0.7892], ["N", 0.7577, 0.1506, 0.7571], ["Be", 0.0796, 0.6934, 0.4166], ["Be", 0.9549, 0.5136, 0.3321], ["Be", 0.533, 0.9854, 0.6607], ["Be", 0.4134, 0.1749, 0.5939], ["O", 0.4779, 0.8909, 0.4763], ["Be", 0.9974, 0.0193, 0.5009], ["Be", 0.0931, 0.9654, 0.4072], ["Be", 0.228, 0.471, 0.6403], ["O", 0.6416, 0.1506, 0.4335], ["Be", 0.8223, 0.5061, 0.725], ["N", 0.5885, 0.2895, 0.322], ["Be", 0.0201, 0.5385, 0.7653], ["N", 0.0575, 0.1909, 0.7535], ["O", 0.3459, 0.0208, 0.5688], ["N", 0.4892, 0.3367, 0.8121], ["Be", 0.6983, 0.6264, 0.8192], ["O", 0.9061, 0.3224, 0.4595], ["Be", 0.4385, 0.2522, 0.7585], ["O", 0.3555, 0.0528, 0.3334], ["O", 0.5105, 0.9822, 0.8498], ["Be", 0.683, 0.0824, 0.3889], ["O", 0.287, 0.712, 0.6836], ["N", 0.9167, 0.2236, 0.6699], ["Be", 0.641, 0.1205, 0.8603], ["O", 0.7187, 0.4138, 0.6814], ["O", 0.4595, 0.7434, 0.3317], ["O", 0.9146, 0.7951, 0.3027], ["Be", 0.4817, 0.6912, 0.3918], ["O", 0.0134, 0.2746, 0.8489], ["Be", 0.4688, 0.8851, 0.3448], ["Be", 0.6682, 0.8074, 0.6912], ["N", 0.8859, 0.8612, 0.5206], ["O", 0.6438, 0.822, 0.5285], ["O", 0.5578, 0.6, 0.8048], ["Be", 0.9608, 0.3432, 0.6239], ["O", 0.2563, 0.3713, 0.5602], ["N", 0.2774, 0.4211, 0.7898], ["Be", 0.2189, 0.1816, 0.4474], ["Be", 0.5058, 0.7794, 0.5017], ["Be", 0.8049, 0.9553, 0.5314], ["N", 0.7975, 0.9089, 0.7266], ["Be", 0.8905, 0.0934, 0.632], ["N", 0.6218, 0.1466, 0.6679], ["O", 0.5705, 0.3029, 0.5927], ["Be", 0.8838, 0.1266, 0.8567], ["Be", 0.3221, 0.3913, 0.2915], ["Be", 0.7315, 0.028, 0.3047], ["N", 0.9305, 0.887, 0.4093], ["O", 0.1162, 0.8441, 0.3795], ["O", 0.3334, 0.2482, 0.7241], ["Be", 0.5801, 0.0552, 0.4816], ["O", 0.6598, 0.7651, 0.6321], ["O", 0.7298, 0.6366, 0.4676], ["N", 0.222, 0.3437, 0.6681], ["Be", 0.7989, 0.8906, 0.8027], ["Be", 0.2424, 0.3163, 0.7348], ["Be", 0.3752, 0.3304, 0.6704], ["O", 0.7402, 0.5338, 0.8481], ["N", 0.0964, 0.4866, 0.6295], ["O", 0.0513, 0.6257, 0.7136], ["Be", 0.7146, 0.7221, 0.5223], ["O", 0.2743, 0.7939, 0.8606], ["N", 0.6164, 0.1218, 0.5395], ["Be", 0.5225, 0.124, 0.3307], ["Be", 0.9345, 0.1804, 0.3586], ["O", 0.7792, 0.0229, 0.5883], ["O", 0.5231, 0.7159, 0.7127], ["Be", 0.8893, 0.7804, 0.4621], ["Be", 0.7564, 0.1479, 0.5661], ["O", 0.0045, 0.0668, 0.6494], ["Be", 0.6623, 0.6385, 0.4147], ["N", 0.7669, 0.3058, 0.2407], ["Be", 0.7475, 0.702, 0.6095], ["Be", 0.5927, 0.109, 0.7327], ["Be", 0.8026, 0.9188, 0.4031], ["Be", 0.8844, 0.1653, 0.4529], ["Be", 0.265, 0.5545, 0.7939], ["N", 0.1694, 0.1069, 0.5049], ["O", 0.2063, 0.1127, 0.3947], ["Be", 0.983, 0.818, 0.8228], ["O", 0.485, 0.9343, 0.7228], ["Be", 0.6348, 0.3885, 0.8355], ["Be", 0.3477, 0.8339, 0.4421], ["Be", 0.5754, 0.5442, 0.2589], ["Be", 0.9656, 0.8213, 0.3592], ["Be", 0.6204, 0.8018, 0.3355], ["Be", 0.1335, 0.5876, 0.6766], ["O", 0.0252, 0.5562, 0.5321], ["Be", 0.0163, 0.8093, 0.6569], ["Be", 0.3482, 0.5318, 0.5587], ["Be", 0.2955, 0.1451, 0.3439], ["Be", 0.1247, 0.9261, 0.7503], ["Be", 0.1419, 0.6921, 0.8342], ["O", 0.6554, 0.2544, 0.8399], ["H", 0.9359, 0.1283, 0.2699], ["H", 0.5734, 0.3923, 0.2062], ["H", 0.6926, 0.2174, 0.2258], ["H", 0.8128, 0.3695, 0.2096], ["H", 0.2604, 0.0608, 0.849], ["H", 0.4803, 0.7757, 0.9211], ["H", 0.3543, 0.1238, 0.9012], ["H", 0.0259, 0.3528, 0.8681]]}, "structure_after_r2scan": {"lattice_angstrom": [[11.424, 0.0, 0.0], [-5.712, 9.894, 0.0], [0.0, 0.0, 25.084]], "sites_fractional": [["W", 0.1835, 0.5865, 0.0582], ["Se", 0.8529, 0.2549, 0.9903], ["Se", 0.8541, 0.254, 0.1228], ["W", 0.3517, 0.9224, 0.058], ["Se", 0.0191, 0.5877, 0.9903], ["Se", 0.0175, 0.5875, 0.1244], ["W", 0.1847, 0.0875, 0.057], ["Se", 0.8525, 0.7551, 0.9903], ["Se", 0.8521, 0.7547, 0.1237], ["W", 0.3523, 0.4221, 0.0574], ["Se", 0.0187, 0.0877, 0.99], ["Se", 0.0191, 0.0883, 0.1239], ["W", 0.5191, 0.7546, 0.0582], ["Se", 0.1862, 0.4227, 0.9905], ["Se", 0.1853, 0.4205, 0.1244], ["W", 0.5182, 0.2544, 0.0567], ["Se", 0.185, 0.9207, 0.9907], ["Se", 0.1843, 0.9215, 0.1241], ["W", 0.6851, 0.589, 0.0568], ["Se", 0.3515, 0.2556, 0.9907], ["Se", 0.3513, 0.254, 0.1235], ["W", 0.8527, 0.9216, 0.0573], ["Se", 0.5185, 0.5888, 0.9905], ["Se", 0.519, 0.5881, 0.1242], ["W", 0.6858, 0.0878, 0.0571], ["Se", 0.3494, 0.754, 0.9931], ["Se", 0.3513, 0.7547, 0.1246], ["W", 0.853, 0.4215, 0.0568], ["Se", 0.5188, 0.0874, 0.9906], ["Se", 0.5197, 0.0893, 0.1239], ["W", 0.0186, 0.7541, 0.0572], ["Se", 0.6855, 0.4217, 0.9901], ["Se", 0.6856, 0.422, 0.1221], ["W", 0.0203, 0.2548, 0.0567], ["Se", 0.6858, 0.9208, 0.9914], ["Se", 0.6865, 0.9221, 0.1244], ["O", 0.2475, 0.7358, 0.5734], ["O", 0.827, 0.7797, 0.808], ["Be", 0.2077, 0.2759, 0.5132], ["N", 0.7478, 0.4226, 0.5063], ["Be", 0.7021, 0.5362, 0.5173], ["O", 0.3353, 0.2795, 0.3013], ["N", 0.5951, 0.0403, 0.3308], ["Be", 0.4301, 0.456, 0.8057], ["N", 0.516, 0.4885, 0.6601], ["O", 0.1517, 0.8373, 0.6454], ["O", 0.8986, 0.7725, 0.6186], ["N", 0.8187, 0.0821, 0.3859], ["Be", 0.9164, 0.2035, 0.7366], ["O", 0.9991, 0.447, 0.2925], ["Be", 0.6365, 0.2948, 0.6474], ["Be", 0.9616, 0.8358, 0.5644], ["O", 0.7263, 0.6749, 0.2555], ["N", 0.496, 0.8985, 0.6099], ["O", 0.8376, 0.5351, 0.3042], ["O", 0.9015, 0.0285, 0.8319], ["Be", 0.8243, 0.5264, 0.4536], ["Be", 0.2372, 0.296, 0.6112], ["Be", 0.7972, 0.818, 0.2842], ["Be", 0.2685, 0.6956, 0.5139], ["Be", 0.8686, 0.5672, 0.8262], ["N", 0.6483, 0.7801, 0.3944], ["Be", 0.4963, 0.6213, 0.6555], ["Be", 0.4115, 0.776, 0.7254], ["Be", 0.6295, 0.8819, 0.5932], ["O", 0.7338, 0.0821, 0.8794], ["Be", 0.3614, 0.9546, 0.865], ["Be", 0.8364, 0.7762, 0.7413], ["N", 0.8579, 0.458, 0.7807], ["O", 0.3695, 0.6043, 0.6171], ["Be", 0.7561, 0.3117, 0.4452], ["O", 0.7338, 0.9032, 0.2946], ["O", 0.13, 0.5747, 0.8088], ["Be", 0.1887, 0.7904, 0.6997], ["Be", 0.0608, 0.7124, 0.5069], ["Be", 0.0254, 0.0747, 0.7958], ["O", 0.9551, 0.6821, 0.4583], ["Be", 0.7271, 0.3849, 0.2887], ["Be", 0.3484, 0.5248, 0.4569], ["O", 0.7672, 0.4273, 0.4061], ["N", 0.3714, 0.543, 0.3907], ["O", 0.083, 0.9748, 0.8047], ["N", 0.8995, 0.1793, 0.2878], ["O", 0.2553, 0.352, 0.4557], ["O", 0.0046, 0.7084, 0.8352], ["Be", 0.2141, 0.8616, 0.5886], ["Be", 0.3835, 0.9903, 0.7467], ["Be", 0.5736, 0.4685, 0.6033], ["N", 0.6621, 0.5968, 0.5649], ["Be", 0.4864, 0.011, 0.5709], ["N", 0.3483, 0.0889, 0.8658], ["O", 0.7652, 0.6257, 0.7257], ["Be", 0.0658, 0.2213, 0.6827], ["Be", 0.2202, 0.3971, 0.3983], ["O", 0.2006, 0.7436, 0.4683], ["O", 0.234, 0.9024, 0.745], ["O", 0.3193, 0.228, 0.6179], ["O", 0.0377, 0.5677, 0.3851], ["N", 0.0779, 0.3424, 0.3729], ["Be", 0.6514, 0.4104, 0.3713], ["Be", 0.88, 0.4365, 0.5394], ["Be", 0.0063, 0.4167, 0.4065], ["O", 0.6468, 0.883, 0.8042], ["Be", 0.1192, 0.3172, 0.803], ["Be", 0.7136, 0.9949, 0.7588], ["O", 0.8931, 0.0866, 0.4891], ["Be", 0.5295, 0.7195, 0.7812], ["Be", 0.2077, 0.0161, 0.5326], ["N", 0.3663, 0.6288, 0.504], ["Be", 0.1078, 0.5983, 0.5851], ["Be", 0.7672, 0.1982, 0.6893], ["O", 0.475, 0.5392, 0.2992], ["Be", 0.896, 0.3111, 0.2686], ["O", 0.3481, 0.8643, 0.3821], ["Be", 0.8339, 0.6592, 0.2889], ["Be", 0.4829, 0.5125, 0.3611], ["O", 0.6037, 0.5146, 0.3834], ["Be", 0.4779, 0.2, 0.8257], ["O", 0.246, 0.4788, 0.2888], ["Be", 0.2691, 0.9299, 0.3617], ["Be", 0.3974, 0.7921, 0.8448], ["Be", 0.9356, 0.9716, 0.6943], ["Be", 0.3604, 0.7486, 0.6205], ["O", 0.9924, 0.8723, 0.7136], ["Be", 0.6465, 0.5132, 0.6916], ["O", 0.5063, 0.7852, 0.8849], ["Be", 0.6429, 0.2883, 0.5423], ["O", 0.5352, 0.4159, 0.2338], ["Be", 0.4837, 0.3174, 0.2855], ["O", 0.473, 0.1407, 0.7629], ["O", 0.8601, 0.3171, 0.5773], ["Be", 0.368, 0.5965, 0.321], ["Be", 0.1068, 0.4182, 0.3159], ["Be", 0.615, 0.9312, 0.8592], ["Be", 0.7673, 0.2984, 0.7924], ["O", 0.105, 0.8555, 0.5433], ["O", 0.3858, 0.718, 0.7901], ["N", 0.754, 0.1601, 0.7581], ["Be", 0.0784, 0.6999, 0.4187], ["Be", 0.9607, 0.5282, 0.3302], ["Be", 0.5312, 0.9943, 0.6605], ["Be", 0.4079, 0.1831, 0.5941], ["O", 0.4716, 0.899, 0.4769], ["Be", 0.9822, 0.0136, 0.4884], ["Be", 0.1034, 0.9876, 0.4118], ["Be", 0.2237, 0.4808, 0.6414], ["O", 0.6426, 0.1555, 0.4338], ["Be", 0.8085, 0.5088, 0.7279], ["N", 0.5888, 0.301, 0.3212], ["Be", 0.0171, 0.551, 0.7676], ["N", 0.0552, 0.2007, 0.7546], ["O", 0.3411, 0.0299, 0.5688], ["N", 0.4861, 0.3461, 0.8127], ["Be", 0.6933, 0.6355, 0.8215], ["O", 0.9019, 0.3208, 0.4482], ["Be", 0.4339, 0.2619, 0.7588], ["O", 0.3535, 0.0626, 0.3311], ["O", 0.5036, 0.9847, 0.8478], ["Be", 0.6773, 0.0923, 0.3864], ["O", 0.2866, 0.7238, 0.6841], ["N", 0.9145, 0.2323, 0.6709], ["Be", 0.6341, 0.1243, 0.8592], ["O", 0.711, 0.4198, 0.6828], ["O", 0.4627, 0.7572, 0.3301], ["O", 0.9136, 0.8037, 0.3117], ["Be", 0.4864, 0.7047, 0.3896], ["O", 0.0059, 0.2825, 0.8504], ["Be", 0.4667, 0.8966, 0.3431], ["Be", 0.6647, 0.8158, 0.6916], ["N", 0.8791, 0.868, 0.5227], ["O", 0.6399, 0.8331, 0.5288], ["O", 0.5534, 0.6094, 0.8066], ["Be", 0.957, 0.3558, 0.627], ["O", 0.2503, 0.3764, 0.5587], ["N", 0.273, 0.4306, 0.7913], ["Be", 0.2233, 0.1994, 0.4437], ["Be", 0.5016, 0.7888, 0.5025], ["Be", 0.8023, 0.9672, 0.53], ["N", 0.7941, 0.9177, 0.7274], ["Be", 0.8884, 0.1031, 0.6316], ["N", 0.6203, 0.1554, 0.6676], ["O", 0.5648, 0.3113, 0.593], ["Be", 0.8764, 0.134, 0.857], ["Be", 0.3272, 0.4064, 0.2879], ["Be", 0.7548, 0.0509, 0.3158], ["N", 0.9383, 0.9099, 0.4167], ["O", 0.1206, 0.8627, 0.3843], ["O", 0.3279, 0.2564, 0.7246], ["Be", 0.5769, 0.0626, 0.482], ["O", 0.6585, 0.7777, 0.6323], ["O", 0.7251, 0.6507, 0.4685], ["N", 0.217, 0.3517, 0.6679], ["Be", 0.7947, 0.8991, 0.8014], ["Be", 0.2358, 0.3232, 0.7359], ["Be", 0.3688, 0.339, 0.6709], ["O", 0.7353, 0.5429, 0.851], ["N", 0.0936, 0.4988, 0.6313], ["O", 0.0547, 0.6394, 0.7166], ["Be", 0.71, 0.7338, 0.5231], ["O", 0.2709, 0.8014, 0.8645], ["N", 0.6113, 0.1319, 0.5394], ["Be", 0.5214, 0.1344, 0.3286], ["Be", 0.951, 0.1982, 0.3518], ["O", 0.7805, 0.0398, 0.5863], ["O", 0.5193, 0.7247, 0.7132], ["Be", 0.8843, 0.7867, 0.4653], ["Be", 0.7509, 0.1621, 0.5678], ["O", 0.0, 0.0741, 0.6499], ["Be", 0.6644, 0.6525, 0.4143], ["N", 0.7702, 0.3202, 0.2387], ["Be", 0.7425, 0.7111, 0.6098], ["Be", 0.591, 0.1198, 0.7324], ["Be", 0.8045, 0.9314, 0.4019], ["Be", 0.8767, 0.17, 0.444], ["Be", 0.261, 0.5651, 0.796], ["N", 0.1639, 0.1124, 0.4984], ["O", 0.2108, 0.1319, 0.3908], ["Be", 0.9784, 0.8273, 0.8252], ["O", 0.4837, 0.9449, 0.7232], ["Be", 0.6308, 0.3976, 0.8371], ["Be", 0.3426, 0.8417, 0.4418], ["Be", 0.5848, 0.5601, 0.2583], ["Be", 0.9719, 0.8395, 0.3668], ["Be", 0.6245, 0.8215, 0.3347], ["Be", 0.1335, 0.599, 0.679], ["O", 0.0117, 0.5771, 0.5399], ["Be", 0.0115, 0.8142, 0.6584], ["Be", 0.3432, 0.5381, 0.5585], ["Be", 0.296, 0.158, 0.3398], ["Be", 0.1216, 0.9352, 0.7518], ["Be", 0.1379, 0.7002, 0.8377], ["O", 0.6499, 0.2608, 0.8414], ["H", 0.9256, 0.1316, 0.2602], ["H", 0.595, 0.4085, 0.2085], ["H", 0.6978, 0.2303, 0.2239], ["H", 0.8125, 0.3865, 0.2082], ["H", 0.2587, 0.0719, 0.8497], ["H", 0.48, 0.7811, 0.9215], ["H", 0.356, 0.1368, 0.9008], ["H", 0.0158, 0.3627, 0.8672]]}, "definitions": "The barrier for holes is the channel's valence edge less the insulator's, and that for electrons is the insulator's conduction edge less the channel's. By our own rule, the glass's valence edge passes over one filled level for every 20 anions, which in oxides usually puts it 0.2 to 0.7 eV under the highest, and with nitrogen can put it further. Its conduction edge passes over up to as many empty levels that are spread over fewer than ten atoms.", "run_times": ["r²SCAN and HSE06 on the channel in our DFT code, 2 runs (3 to 12 atoms): 24 to 45 s each on 16 vCPUs (AMD EPYC, Intel Xeon).", "melt, quench and vibrations of the glass with PET-MAD, 6 runs (161 atoms): 1,662 to 3,516 s each on 4 vCPUs (AMD EPYC, Intel Xeon).", "r²SCAN relaxation of the glass in our DFT code, 6 runs (161 atoms): 75 to 212 s each on 16 vCPUs (AMD EPYC).", "levels of the glass in our DFT code, once with HSE06 and twice with dielectric-dependent PBE0, 6 runs (161 atoms): 147 to 275 s each on 16 vCPUs (AMD EPYC).", "melt and quench of the film with PET-MAD, 16 runs (204 atoms): 2,471 to 4,709 s each on 4 vCPUs (AMD EPYC, Intel Xeon).", "relaxation of the sheet on the film with PET-MAD and D3, 16 runs (240 atoms): 630 to 1,949 s each on 4 vCPUs (AMD EPYC, Intel Xeon).", "r²SCAN+rVV10 relaxation of the stack in our DFT code, 16 runs (240 atoms): 73 to 220 s each on 16 vCPUs (AMD EPYC, Intel Xeon)."]}